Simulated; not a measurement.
{"formula": "CsPbCl3", "space_group": "Pm-3m", "property": "relaxed structure and ground state", "method": {"name": "BEEF-vdW", "program": "VASP 6.6.1", "in_general": "The crystal is relaxed with density functional theory in VASP, a plane-wave PAW code, using BEEF-vdW, a nonlocal van der Waals functional that was trained on molecules, solids and surfaces, with spin. DFT starts from a learned potential's guess (PET-MAD or PET-OMat) where that lies near the starting structure, and from the starting structure too where the guess goes far. A few collinear magnetic orders are tried wherever a moment survives, and the relaxation keeps the starting symmetry unless such an order lowers it. All this is at 0 K, for perfectly ordered crystals, without zero-point energy, spin–orbit coupling or a Hubbard U. VASP gives the energies, forces and stresses, and our own optimiser moves the atoms and the cell, with the stress corrected for the finite cutoff.", "caveats": ["Spin–orbit coupling, which is left out, may narrow this gap. In our tests on 186 insulators with lead, pooled over methods from PBE and r²SCAN to hybrids and G₀W₀, it took 0.3 eV off the gap in the median, and up to 1.4."]}, "structure": {"cell": {"a": 5.783}, "sites": [["Cs", "1a", 0, 0, 0], ["Pb", "1b", 0.5, 0.5, 0.5], ["Cl", "3c", 0, 0.5, 0.5]], "relaxed_in": "BEEF-vdW", "starting_structure": "a calculated one from the Materials Project", "before_relaxation": {"space_group": "Pm-3m", "cell": {"a": 5.68}, "sites": [["Cs", "1a", 0, 0, 0], ["Pb", "1b", 0.5, 0.5, 0.5], ["Cl", "3c", 0, 0.5, 0.5]]}}, "values": {"volume_Å3_per_atom": 38.69, "density_g_per_cm3": 3.83, "formation_energy_eV_per_atom": -1.709, "band_gap_eV": 2.51, "least_direct_gap_eV": 2.51, "magnetic_order": "none"}, "notes_on_the_results": {"notes": ["Relaxed CsPbCl₃: space group Pm-3m, 5 atoms in the primitive cell, 38.69 Å³ per atom, 3.83 g/cm³", "Neighbours: Cs has 12 Cl at 4.09 Å [CsCl₁₂ cuboctahedron]. Pb has 6 Cl at 2.89 Å [PbCl₆ octahedron]. Cl has 2 Pb at 2.89 Å (180° apart) and 4 Cs at 4.09 Å.", "Formation energy: −1.709 eV per atom, from bcc Cs (space group Im-3m), fcc Pb (space group Fm-3m) and Cl₂ molecules.", "Magnetism: no moments survive from a start with parallel spins.", "Band gap (BEEF-vdW): 2.51 eV, direct, at R. Spin–orbit coupling, which is left out, may narrow this gap. In our tests on 186 insulators with lead, pooled over methods from PBE and r²SCAN to hybrids and G₀W₀, it took 0.3 eV off the gap in the median, and up to 1.4."]}, "run_times": {"this_calculation": ["VASP, BEEF-vdW single point (5 atoms, 32 k-points, spin-polarised, light settings): 42 s on 16 vCPUs (AMD EPYC).", "The learned potential PET-OMat, finite-difference Hessian to precondition DFT's relaxation, 2 runs (5 atoms): 7 to 10 s each on 4 vCPUs (AMD EPYC).", "VASP, BEEF-vdW relaxation, 2 runs (5 atoms, 3 steps): 49 s (32 k-points) and 87 s (5×5×5 k-mesh) on 16 vCPUs (AMD EPYC).", "VASP, BEEF-vdW single point with band energies (5 atoms, 54 k-points, bands at 22 k-points): 44 s on 16 vCPUs (AMD EPYC).", "Together these used 60 vCPU-minutes."]}}